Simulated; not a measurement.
{"formula": "Sr2Zn2P3", "space_group": "C2/m", "property": "relaxed structure and formation energy", "method": {"name": "r²SCAN", "program": "dft", "known_error": "On compounds other than oxides and halides in our tests, it missed measured formation enthalpies by 0.06 eV per atom and volumes by 1.6% on average. Its competing phases and elements may have used any of our builds. Put on one zero, their energies agreed within 0.13 meV per atom in nine of ten, but about one magnetic run in fifty ended in another state."}, "notes": ["A learned potential took the relaxation's first steps, and DFT finished it. No distortion of lower symmetry was looked for, except any that an order of spins or orbitals brings, so the crystal may be unstable against one.", "The hull is built from a list of measured and predicted phases of these elements, in the same method. Most of those were relaxed by a learned potential and then loosely by DFT, which in a few left the potential's cell as it was.", "A label such as Sr1 counts that element's sites, in the structure's order.", "The formation energy is relative to fcc Sr (ferromagnetic in r²SCAN, unlike the real metal; the moments lower that metal by about 8 meV per Sr atom), hcp Zn and black P (measured enthalpies usually start from red P or else from white P, which lies higher).", "Our list of phases has no other structure of this formula, so none was compared."], "caution": "Some of these results are doubtful; see the notes after them.", "structure": {"cell": {"a": 15.897, "b": 4.145, "c": 11.625, "beta": 126.42}, "sites": [["Sr", "4i", 0.1097, 0, 0.4526], ["Sr", "4i", 0.2307, 0, 0.8341], ["Zn", "4i", 0.0886, 0, 0.1479], ["Zn", "4i", 0.4618, 0, 0.185], ["P", "4i", 0.1078, 0, 0.9554], ["P", "4i", 0.3525, 0, 0.7106], ["P", "4i", 0.4317, 0, 0.3826]], "relaxed_in": "r²SCAN", "before_relaxation": {"source": "a calculated one from the Alexandria database", "space_group": "C2/m", "cell": {"a": 15.947, "b": 4.171, "c": 11.7, "beta": 126.49}, "sites": [["Sr", "4i", 0.109, 0, 0.452], ["Sr", "4i", 0.2306, 0, 0.834], ["Zn", "4i", 0.089, 0, 0.1491], ["Zn", "4i", 0.4615, 0, 0.185], ["P", "4i", 0.1087, 0, 0.9563], ["P", "4i", 0.3512, 0, 0.7086], ["P", "4i", 0.4311, 0, 0.383]]}}, "values": {"formation_energy_eV_per_atom": -0.954, "energy_above_hull_meV_per_atom": 2, "cohesive_energy_eV_per_atom": 3.34, "band_gap_eV": 0.48, "gap_is_direct": false, "least_direct_gap_eV": 0.53, "density_g_per_cm3": 4.3, "volume_Å3_per_atom": 22.01, "magnetic_order": "none", "dimensions_of_bonding": 3, "is_polar": false, "nearest_neighbours_Å": {"P–P": 2.26, "Zn–P": 2.43, "Sr–P": 3.01}, "neighbours": {"Sr1": "7 P at 3.10 to 3.20 Å [1 more P at 3.87 Å]", "Sr2": "6 P at 3.01 to 3.10 Å [SrP₆ octahedron, angles 84 to 95°]", "Zn1": "4 P (1 at 2.43, 2 at 2.46 and 1 at 2.60 Å) and 1 Zn at 2.87 Å [ZnP₄ tetrahedron, angles 101 to 115°]", "Zn2": "4 P (1 at 2.44, 2 at 2.46 and 1 at 2.61 Å) [ZnP₄ tetrahedron, angles 105 to 115°]", "P1": "4 Zn (1 at 2.43, 2 at 2.46 and 1 at 2.60 Å) and 3 Sr (1 at 3.01 and 2 at 3.07 Å)", "P2": "3 Zn (1 at 2.44 and 2 at 2.46 Å) and 4 Sr (1 at 3.02, 2 at 3.10 and 1 at 3.19 Å)", "P3": "1 P at 2.26 Å, 1 Zn at 2.61 Å (P–P–Zn 121°) and 6 Sr (2 at 3.10, 2 at 3.15 and 2 at 3.20 Å)"}, "shortest_distances_of_other_pairs_Å": {"Sr–Zn": 3.29, "Sr–Sr": 3.64}, "lowest_mixture_of_other_formulas": [{"formula": "SrZn2P2", "space_group": "P-3m1", "share_of_atoms": 0.714, "formation_energy_eV_per_atom": -0.838, "structure_is_from": "the Materials Project"}, {"formula": "SrP", "space_group": "P-62m", "share_of_atoms": 0.286, "formation_energy_eV_per_atom": -1.251, "structure_is_from": "the Materials Project"}], "energy_above_that_mixture_meV_per_atom": 2}, "notes_on_the_results": {"notes": ["With a gap as narrow as this crystal's, r²SCAN can put the wrong valley lowest, as it does in Ge.", "Through its 7 P, Sr1 shares faces with 4 Sr, edges with 5 Sr and 3 Zn, and corners with 6 Sr and 7 Zn. Through its 6 P, Sr2 shares a face with 1 Sr, edges with 5 Sr and 5 Zn, and corners with 6 Sr (Sr–P–Sr 124 to 146°) and 7 Zn. Through its 4 P, Zn1 shares edges with 3 Sr and 3 Zn, and corners with 8 Sr and 4 Zn (Zn–P–Zn 111 to 115°). Through its 4 P, Zn2 shares edges with 5 Sr and 2 Zn, and corners with 6 Sr and 4 Zn (Zn–P–Zn 111 to 115°).", "The relaxed crystal is itself among the listed phases, one built by analogy with a form of Sr₂Zn₂As₃.", "No moments survive from a start with parallel spins.", "The band gap is indirect, from a point near k = (0.57, 0, 0.17) to a point near k = (0.67, 0, −0.07). At their nearest, the two edges' k-points lie 0.13 Å⁻¹ apart. The least direct gap lies at a point near k = (0.67, 0, 0.07). Here k is in the reciprocal axes of the conventional cell.", "In r²SCAN, a gap as narrow as this crystal's is often half the real one, or less."]}, "run_times": {"relaxation_and_ground_state": ["The learned potential PET-MAD, first guess at the structure, which DFT may not use (14 atoms): 21 s on 4 vCPUs (AMD EPYC).", "r²SCAN single point (14 atoms, 36 k-points, spin-polarised): 19 s on 4 vCPUs (AMD EPYC).", "r²SCAN single point, 2 runs (14 atoms): 7 s (135 k-points) and 10 s (160 k-points) on 16 vCPUs (AMD EPYC).", "r²SCAN relaxation (14 atoms, 81 k-points, 5 steps): 12 s on 16 vCPUs (AMD EPYC).", "r²SCAN single point with band energies, 2 runs (14 atoms, 81 k-points): 9 s (bands at 41 k-points) and 10 s (bands at 133 k-points) on 16 vCPUs (AMD EPYC).", "r²SCAN single point with band energies (14 atoms, 81 k-points, bands at 10 k-points): 14 s on 4 vCPUs (AMD EPYC).", "Together these used 16 vCPU-minutes."]}}